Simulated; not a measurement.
{"formula": "HgInVCl6", "space_group": "C2", "property": "band gap", "method": {"name": "HSE06, without phonons or spin–orbit coupling, but for the values that name the coupling", "program": "dft", "known_error": "In our tests on 44 magnetic insulators of 3d metals, HSE06 missed the measured gap, mostly an edge of absorption, by 0.7 eV on average, and was usually too wide."}, "notes": ["Whether the gap is direct is judged in the zone of the magnetic cell, which is twice as large as the crystal's primitive cell and folds its bands.", "HSE06 can hold up moments and open a false gap in a compound that is really a metal, as many with one d electron or a mixed valence are.", "That is with the moments along c, and is only an estimate, since a magnet's band edges may be other states in the two methods.", "The remaining notes are on the crystal's structure and ground state.", "r²SCAN+U+rVV10 can choose the wrong magnetic order, or give one to a crystal that really has none.", "With a U, an order of the d orbitals can distort a crystal far more than it really does."], "caution": "The crystal's structure or ground state is in some doubt; see the notes after the results.", "values": {"band_gap_eV": 1.34, "gap_type": "indirect", "least_direct_gap_eV": 1.38, "band_gap_with_spin_orbit_eV": 1.35, "sizes_of_the_largest_moments_within_atomic_spheres_μB": {"V": 1.75}}, "structure": {"cell": {"a": 6.295, "b": 10.856, "c": 8.347, "beta": 90.68}, "sites": [["Hg", "2a", 0, 0, 0], ["In", "2b", 0, 0.3317, 0.5], ["V", "2b", 0, 0.6671, 0.5], ["Cl", "4c", 0.1368, 0.5065, 0.6708], ["Cl", "4c", 0.1685, 0.8145, 0.6692], ["Cl", "4c", 0.1906, 0.1729, 0.6672]], "relaxed_in": "r²SCAN+U+rVV10 (U = 1 eV on V)", "starting_structure": "a calculated one from the Alexandria database"}, "ground_state": {"method": "r²SCAN+U+rVV10", "program": "dft", "energy_above_hull_meV_per_atom": 116, "band_gap_eV": 0.62, "band_gap_with_spin_orbit_eV": 0.63, "magnetic_order": "antiferromagnetic", "kind_of_order_is_decided_in_this_method": false}, "notes_on_the_results": {"notes": ["The gap with spin–orbit coupling is HSE06's, plus the 0.01 eV that the coupling adds to the gap in r²SCAN+U+rVV10 on this structure.", "The remaining notes are on the crystal's structure and ground state.", "The crystal's relaxation began in space group P312 with 9 atoms in the primitive cell, and didn't keep that symmetry.", "The magnetic order is undecided, since the lowest states are too close to rank with confidence.", "The gap depends on the order: in r²SCAN+U+rVV10 and on the same k-points, another state, with a net moment of 2.0 μB per formula unit, has a gap that is 0.11 eV narrower."]}, "run_times": {"this_property": ["HSE06 single point with band energies (18 atoms, 12 k-points, bands at 6 k-points, spin-polarised): 64 s on 32 vCPUs (Intel Xeon)."]}}